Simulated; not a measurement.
{"formula": "NiPdSi2", "space_group": "P2_1/m", "property": "shifts of the vibrations at Γ with pressure", "method": {"name": "harmonic modes at Γ, from force constants by perturbation theory in r²SCAN, in cells with 2% less and more volume, with the shape and atoms relaxed", "program": "The DFT code, with our own scripts for the modes and their slopes", "known_error": "In our only test on a metal, Sb, the slope was nearly twice the measured one, while in 14 insulators without moments, half of 62 measured slopes, all under 10 cm⁻¹ per GPa, were met within 0.4."}, "notes": ["A Grüneisen parameter is −d ln ν/d ln V, and a slope is that times the frequency over the bulk modulus, both at zero pressure and 0 K.", "In our tests, two codes' Grüneisen parameters differed by up to 0.15 for lines above 170 cm⁻¹, and mostly by up to 0.4 for those from 90 to 150, and none under 90 was compared. For a line near 90 cm⁻¹ that pressure softens fast, they were −5.9 and −4.4.", "The cell's angles change too, so the axes' changes needn't add up to the volume's.", "The k-points can move a metal's low modes far: in our tests a denser mesh raised one by half in one metal, and made a large imaginary one real in another."], "caution": "Some of these results are doubtful; see the notes after them.", "values": {"highest_mode_slope_cm-1_per_GPa": 3.3, "highest_mode_gruneisen_parameter": 1.42, "least_gruneisen_parameter_of_modes_from_50_cm-1": 1.33, "modes": [{"frequency_cm-1": 125, "symmetry": "Au", "allowed_in": "infrared", "gruneisen_parameter": 2.5, "slope_cm-1_per_GPa": 1.8, "kinetic_energy_and_motion": "Ni 48%, Pd 44%"}, {"frequency_cm-1": 127, "symmetry": "Bg", "allowed_in": "Raman", "gruneisen_parameter": 1.9, "slope_cm-1_per_GPa": 1.4, "kinetic_energy_and_motion": "Pd 78%"}, {"frequency_cm-1": 145, "symmetry": "Ag", "allowed_in": "Raman", "gruneisen_parameter": 1.9, "slope_cm-1_per_GPa": 1.6, "kinetic_energy_and_motion": "Pd 85%"}, {"frequency_cm-1": 149, "symmetry": "Bu", "allowed_in": "infrared", "gruneisen_parameter": 1.8, "slope_cm-1_per_GPa": 1.5, "kinetic_energy_and_motion": "Ni 47%, Pd 42%"}, {"frequency_cm-1": 153, "symmetry": "Bg", "allowed_in": "Raman", "gruneisen_parameter": 3.0, "slope_cm-1_per_GPa": 2.7, "kinetic_energy_and_motion": "Ni 78%"}, {"frequency_cm-1": 177, "symmetry": "Ag", "allowed_in": "Raman", "gruneisen_parameter": 1.91, "slope_cm-1_per_GPa": 2.0, "kinetic_energy_and_motion": "Pd 54%, Ni 27%, Si 19%"}, {"frequency_cm-1": 206, "symmetry": "Bu", "allowed_in": "infrared", "gruneisen_parameter": 1.63, "slope_cm-1_per_GPa": 2.0, "kinetic_energy_and_motion": "Si 43%, Pd 31%, Ni 27%"}, {"frequency_cm-1": 214, "symmetry": "Ag", "allowed_in": "Raman", "gruneisen_parameter": 2.27, "slope_cm-1_per_GPa": 2.8, "kinetic_energy_and_motion": "Ni 61%, Pd 37%"}, {"frequency_cm-1": 226, "symmetry": "Ag", "allowed_in": "Raman", "gruneisen_parameter": 1.33, "slope_cm-1_per_GPa": 1.8, "kinetic_energy_and_motion": "Ni 72%, Si 20%"}, {"frequency_cm-1": 251, "symmetry": "Bu", "allowed_in": "infrared", "gruneisen_parameter": 2.04, "slope_cm-1_per_GPa": 3.0, "kinetic_energy_and_motion": "Si 63%, Ni 18%, Pd 18%"}, {"frequency_cm-1": 273, "symmetry": "Au", "allowed_in": "infrared", "gruneisen_parameter": 1.89, "slope_cm-1_per_GPa": 3.0, "kinetic_energy_and_motion": "Si 88%; stretches Ni–Si"}, {"frequency_cm-1": 280, "symmetry": "Ag", "allowed_in": "Raman", "gruneisen_parameter": 2.02, "slope_cm-1_per_GPa": 3.3, "kinetic_energy_and_motion": "Si 96%; stretches Ni–Si"}, {"frequency_cm-1": 282, "symmetry": "Bu", "allowed_in": "infrared", "gruneisen_parameter": 2.0, "slope_cm-1_per_GPa": 3.3, "kinetic_energy_and_motion": "Si 61%, Ni 34%; stretches Ni–Si"}, {"frequency_cm-1": 294, "symmetry": "Bg", "allowed_in": "Raman", "gruneisen_parameter": 2.21, "slope_cm-1_per_GPa": 3.8, "kinetic_energy_and_motion": "Si 88%; stretches Ni–Si"}, {"frequency_cm-1": 301, "symmetry": "Au", "allowed_in": "infrared", "gruneisen_parameter": 1.97, "slope_cm-1_per_GPa": 3.5, "kinetic_energy_and_motion": "Si 78%; stretches Ni–Si"}, {"frequency_cm-1": 303, "symmetry": "Ag", "allowed_in": "Raman", "gruneisen_parameter": 2.11, "slope_cm-1_per_GPa": 3.7, "kinetic_energy_and_motion": "Si 78%; stretches Ni–Si"}, {"frequency_cm-1": 318, "symmetry": "Bg", "allowed_in": "Raman", "gruneisen_parameter": 2.39, "slope_cm-1_per_GPa": 4.4, "kinetic_energy_and_motion": "Si 88%; stretches Ni–Si"}, {"frequency_cm-1": 345, "symmetry": "Bu", "allowed_in": "infrared", "gruneisen_parameter": 1.56, "slope_cm-1_per_GPa": 3.1, "kinetic_energy_and_motion": "Si 84%; stretches Ni–Si"}, {"frequency_cm-1": 347, "symmetry": "Ag", "allowed_in": "Raman", "gruneisen_parameter": 1.77, "slope_cm-1_per_GPa": 3.6, "kinetic_energy_and_motion": "Si 91%"}, {"frequency_cm-1": 392, "symmetry": "Bu", "allowed_in": "infrared", "gruneisen_parameter": 1.5, "slope_cm-1_per_GPa": 3.4, "kinetic_energy_and_motion": "Si 88%; stretches Ni–Si"}, {"frequency_cm-1": 396, "symmetry": "Ag", "allowed_in": "Raman", "gruneisen_parameter": 1.42, "slope_cm-1_per_GPa": 3.3, "kinetic_energy_and_motion": "Si 93%; stretches Ni–Si"}], "bulk_modulus_GPa": 172, "percent_change_of_axes_for_1_percent_of_volume": {"a": 0.32, "b": 0.3, "c": 0.38}}, "structure": {"cell": {"a": 5.359, "b": 3.41, "c": 5.86, "beta": 90.45}, "sites": [["Ni", "2e", 0.0071, 0.25, 0.3098], ["Pd", "2e", 0.5031, 0.25, 0.1958], ["Si", "2e", 0.1587, 0.25, 0.9208], ["Si", "2e", 0.704, 0.25, 0.578]], "relaxed_in": "r²SCAN", "starting_structure": "an ordered model of a disordered alloy, made by putting other elements into a structure from the Materials Project or the Crystallography Open Database and relaxing it with the learned potential PET-OMat"}, "ground_state": {"method": "r²SCAN", "program": "dft", "energy_above_hull_meV_per_atom": 38, "magnetic_order": "none"}, "notes_on_the_results": {"notes": ["If it's really a metal, free electrons largely hide the infrared lines.", "A separate calculation of its harmonic spectrum, by frozen waves, found no imaginary mode at its own wavevectors.", "The remaining notes are on the crystal's structure and ground state.", "Another structure of this formula, one from the Materials Project in space group Pmc2_1, lies 9 meV per atom below the crystal."]}, "run_times": {"this_property": ["r²SCAN relaxation in a fixed cell, 9 runs (8 atoms, 800 k-points): from 9 s (1 step) to 21 s (4 steps) on 16 vCPUs (AMD EPYC), summing to 2.4 min.", "r²SCAN DFPT Γ-point phonons with their ground state, 3 runs (8 atoms, 800 k-points): 12 to 15 min each on 16 vCPUs (AMD EPYC), summing to 40 min.", "Together these used 11 vCPU-hours."]}}